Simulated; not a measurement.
{"formula": "Ca2LaNbO6", "space_group": "Pc", "property": "point defect", "of": {"defect": "Ca on La's site"}, "method": {"name": "DD-RSH-CAM supercell at one k-point, with the atoms held where r²SCAN left them after a search in PBEsol, and corrected for its size", "program": "VASP 6.6.1, with our DFT code for the band gap and the permittivities, and pydefect 0.10.1 for the correction"}, "notes": ["Charges from +1 to −1 were calculated, in a supercell of 80 atoms whose images lie 11.3 Å apart. There, at one mean-value k-point, away from Γ, VASP relaxed ten defect structures with PBEsol, and then, with r²SCAN, the best at each charge that the defect held. A relaxation stops, often at its first step in the second functional, once it is predicted to gain under 4 meV more in the first or 8 meV in the second, and that gain is counted. One that runs out of steps may have up to 50 meV left. The size correction (after Kumagai and Oba) uses a static permittivity of 25 to 46 by axis.", "VASP then ran DD-RSH-CAM on three of the defect's structures and on the perfect cell, with the atoms held. Those are the states that were stable in r²SCAN or might become so, and the hybrid hasn't tested any other charge. The valence-band top is the perfect cell's highest level, moved by r²SCAN's step from its k-point to the true top, and the gap of 6.4 eV is DD-RSH-CAM's by our DFT code. DD-RSH-CAM's share of exact exchange falls from 100% at short range to 23% at long range, which is the inverse of the crystal's electronic permittivity, and is half way between at 0.3 Å. Where a band edge is made of d levels whose shell isn't full, DD-RSH-CAM's gap can be far too wide: by 1 to 3 eV in the monoxides from MnO to NiO (Liu et al., 2020, J. Phys.: Condens. Matter 32, 015502). In our tests it is 0.7 eV too wide in TiO₂, whose shell is empty, and in LiCoO₂, whose cobalt has no moment, it is 6.5 eV where HSE06 gives 4.2.", "This Ca has no valence electron left to give once the defect's charge is −1, so at +1 the further holes are on the host's atoms. Only the nearest neighbours are listed, so longer bonds may be left out.", "The remaining notes are on the crystal's structure and ground state.", "In a wide-gap oxide of Ti, V, Nb, Ta, Mo or W, the gap in r²SCAN is typically 0 to 15% below the measured edge of absorption, by our tests."], "caution": "Some of these results are doubtful; see the notes after them.", "structure": {"cell": {"a": 5.658, "b": 5.903, "c": 9.924, "beta": 124.66}, "sites": [["Ca", "2a", 0, 0.1942, 0], ["Ca", "2a", 0.2284, 0.2478, 0.7461], ["La", "2a", 0.461, 0.3036, 0.4913], ["Nb", "2a", 0.7265, 0.2474, 0.2437], ["O", "2a", 0.0674, 0.0676, 0.2998], ["O", "2a", 0.3893, 0.4273, 0.1934], ["O", "2a", 0.4823, 0.0314, 0.6762], ["O", "2a", 0.617, 0.2978, 0.0165], ["O", "2a", 0.8454, 0.1949, 0.4751], ["O", "2a", 0.9694, 0.4706, 0.8139]], "relaxed_in": "r²SCAN", "starting_structure": "a guess, made by putting other elements into another crystal's structure, and relaxing or resizing it with learned potentials"}, "values": {"host_band_gap_eV": 6.41, "stable_charges": [1, 0, -1], "transition_levels": [{"charges": "+1/0", "above_valence_band_eV": 1.67, "below_conduction_band_eV": 4.73}, {"charges": "0/-1", "above_valence_band_eV": 1.75, "below_conduction_band_eV": 4.66}]}, "ground_state": {"method": "r²SCAN", "program": "our DFT code", "energy_above_hull_meV_per_atom": 0, "magnetic_order": "none"}, "notes_on_the_results": {"notes": ["As the Fermi level rises through the gap, the defect's charge goes from +1 to 0, then −1. (+1/0) lies 1.67 eV above the valence-band top and 4.73 eV below the conduction-band bottom. (0/−1) lies 1.75 eV above the valence-band top and 4.66 eV below the conduction-band bottom.", "Counting from the valence-band top, the study from r²SCAN's energies, in HSE06's gap of 5.1 eV, has (+1/0) unsettled at 0.30 eV; (0/−1) at 1.02 eV. That puts (0/−1) 4.08 eV below HSE06's conduction-band bottom. That study's energy at a charge of 0 isn't plain r²SCAN's, whose self-interaction tends to spread a carrier. The trapped hole's energy is taken from its orbital, as calculated in the same structure without that carrier.", "At a charge of −1, it has 7 O at 2.30 to 2.94 Å, where La had 7 O at 2.36 to 2.84 Å. At a charge of 0, with one unpaired electron and 89% of the atoms' spin on two O, it has 6 O at 2.27 to 2.92 Å, where La had 7 O at 2.36 to 2.84 Å (of which 2 O are now 3.12 to 3.38 Å away), and lies 0.3 Å off the site. At a charge of +1, it has 7 O at 2.26 to 2.61 Å, where La had 7 O at 2.36 to 2.84 Å, and lies 0.5 Å off the site, and one O atom has moved 1.0 Å off its site, and two O have formed a bond of 1.52 Å.", "At a charge of +1, DD-RSH-CAM leaves a force of 0.8 eV/Å, net of any in the perfect cell, on an atom, so that state might gain up to some tenths of an eV by relaxing. With self-interaction taken out, the study in r²SCAN traps a hole 1.02 eV from the valence-band top, at a charge of 0. Methods can differ by half an eV or more on such a carrier, even on one structure.", "The charge 0 is stable by only 0.04 eV, which is within this method's error, so it may not be stable at all. In the study in r²SCAN, the last hole at a charge of +1 is bound hardly more deeply, if at all, than one that traps itself in the perfect crystal, which gains 0.72 eV with its self-interaction avoided. So it may belong or pass to the host, and that charge may not be stable."], "on_the_method": {"known_error": "This sort of defect wasn't checked systematically, but donors' levels deeper than 0.1 eV were 0.4 eV from measured ones on average, and anion vacancies' 0.2 eV."}}, "run_times": {"this_property": ["Our DFT code, r²SCAN DFPT permittivity and Born charges with their ground state (20 atoms, 36 k-points, further k-points of its own for the field's response): 22 s on 16 vCPUs (AMD EPYC).", "Our DFT code, RPA@r²SCAN dielectric matrix at one q-point with its ground state (20 atoms, 2 k-points, 1,137 empty bands, 150 eV screening cutoff): 20 s on 16 vCPUs (AMD EPYC).", "Our DFT code, DD-RSH-CAM single point (20 atoms, 24 k-points): 74 s on 16 vCPUs (AMD EPYC).", "Our DFT code, DD-RSH-CAM's screened stand-in single point with band energies (20 atoms, 24 k-points, bands at 3 k-points): 84 s on 16 vCPUs (AMD EPYC).", "Our DFT code, r²SCAN single point (20 atoms, 36 k-points): 14 s on 4 vCPUs (AMD EPYC).", "Our DFT code, HSE06 single point with band energies (20 atoms, 24 k-points, bands at 3 k-points): 99 s on 16 vCPUs (AMD EPYC).", "Our DFT code, r²SCAN single point with band energies (20 atoms, 80 k-points, bands at 4 k-points): 27 s on 4 vCPUs (AMD EPYC).", "Our DFT code, r²SCAN DFPT Γ-point phonons, permittivity and Born charges with their ground state (20 atoms, 36 k-points, further k-points of its own for the field's response): 48 s on 16 vCPUs (AMD EPYC).", "pydefect, finite-size charge corrections, 22 runs: 2 to 5 s each on 4 vCPUs (AMD EPYC), summing to 74 s.", "Its runs, timed or not, include those on the perfect crystal, and the semilocal search for the defect's structures."]}}